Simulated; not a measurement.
{"formula": "ScO", "space_group": "Pmmn", "property": "Bader charges", "method": {"name": "r²SCAN, with Bader's analysis of the density", "program": "our DFT code", "known_error": "In our tests on over 100 crystals, our DFT code's and VASP's mean charges of an element differed by 0.01 e in the median, and by about 0.3 e at most, in perchlorates, where our DFT code's match a calculation with all the electrons."}, "notes": ["Sites are numbered by element in the order of the structure's list, and are given only where an element's atoms differ by 0.05 e or more.", "A Bader charge is not an oxidation state: in a salt it's usually smaller, and in an alloy it also counts how the atoms share the space.", "Our own script averages the atoms' charges, and gives any maximum of the density on a bond between two like atoms of a non-metal or metalloid to those atoms.", "Electrons between the atoms, as in an electride, count as an atom's unless the density has a maximum there."], "structure": {"origin_choice": 2, "cell": {"a": 3.446, "b": 10.207, "c": 4.911}, "sites": [["Sc", "2a", 0.25, 0.25, 0.1835], ["Sc", "4e", 0.25, 0.5732, 0.273], ["O", "2b", 0.25, 0.75, 0.0457], ["O", "4e", 0.25, 0.1079, 0.49]], "relaxed_in": "r²SCAN", "starting_structure": "a calculated one from the Alexandria database"}, "values": {"mean_charges_e": {"Sc": 1.47, "O": -1.47}, "charges_of_unlike_sites_e": {"Sc1": 1.82, "Sc2": 1.29}, "mean_basin_volumes_Å3": {"Sc": 14.0, "O": 14.8}}, "ground_state": {"method": "r²SCAN", "program": "our DFT code", "energy_above_hull_meV_per_atom": 76, "magnetic_order": "none"}, "run_times": {"this_property": ["Our DFT code, r²SCAN single point with Bader charges (12 atoms, 528 k-points): 11 s on 16 vCPUs (AMD EPYC)."]}}